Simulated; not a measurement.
{"formula": "Cu3SbSe3", "space_group": "Pnma", "property": "pair of antisites", "of": {"defect": "Cu and Sb on each other's sites", "ends_as": "another defect, in which an exchanged atom lies far from the site that it was given", "charge": 0}, "method": {"name": "r²SCAN supercell, relaxed in a fixed cell", "program": "dft", "known_error": "It wasn't checked against measurement; in our tests larger cells changed it by up to 0.52 eV, and may change it by more where the two atoms aren't neighbours or leave their sites."}, "notes": ["Two nearby atoms of unlike elements, from among Cu and Sb, were exchanged in a supercell of 84 atoms that repeats every 10.5 Å, and all atoms were relaxed in the fixed cell.", "Only the neutral defect was calculated, though in a crystal with a gap a charged one may cost less.", "An element's sites are numbered in the order in which the structure lists them.", "The values leave out spin–orbit coupling.", "The remaining notes are on the crystal's structure and ground state.", "r²SCAN puts Cu's and Ag's filled d levels too high, so such a compound's gap is typically 0.6 to 1.1 eV too narrow, and can close."], "values": {"energy_to_exchange_two_nearby_atoms_eV": 0.88}, "structure": {"cell": {"a": 8.017, "b": 10.604, "c": 6.829}, "sites": [["Cu", "4c", 0.209, 0.25, 0.0532], ["Cu", "8d", 0.1034, 0.0508, 0.2269], ["Sb", "4c", 0.2472, 0.25, 0.6165], ["Se", "4c", 0.0089, 0.25, 0.3555], ["Se", "8d", 0.1576, 0.0598, 0.8449]], "relaxed_in": "r²SCAN", "starting_structure": "a measured one from the Crystallography Open Database"}, "ground_state": {"method": "r²SCAN", "program": "dft", "energy_above_hull_meV_per_atom": 31, "magnetic_order": "none"}, "notes_on_the_results": {"notes": ["The cheapest pair is Cu2–Sb (3.59 Å), whose exchange takes 0.88 eV.", "The exchanged Sb ends 1.6 Å from the site that it was given, so the energy is that of what the swap turns into, and not of a plain pair of antisites. The distances that shorten by 0.4 Å or more, to under 3.6 Å, are 1 Cu–Cu from 3.00 to 2.59 Å, 1 Cu–Sb from 3.59 to 2.69 Å, 1 Cu–Sb from 4.22 to 2.74 Å, 1 Sb–Se from 4.24 to 2.94 Å, 1 Cu–Sb from 4.09 to 3.45 Å, 1 Cu–Sb from 4.40 to 3.47 Å and 3 more, which may include new bonds. In all, 1 Sb and 1 Cu move by 1.0 to 1.6 Å.", "The crystal's gap in r²SCAN is 0.73 eV, and the swap leaves no level deep in it, and no free electrons or holes.", "A learned potential (PET-OMat) gave DFT its first guesses, and found no other low minimum by pushing the atoms around this pair, leaving aside any in which it goes back. Also relaxed: Cu1–Sb (3.00 Å), 0.27 eV higher; Cu2–Sb (3.49 Å), 0.42 eV higher."]}, "run_times": {"this_property": ["The learned potential PET-OMat, relaxations of a supercell with an antisite pair (84 atoms, 3 defect positions): 1.9 min on 16 vCPUs (AMD EPYC).", "r²SCAN relaxation in a fixed cell, 4 runs (84 atoms, 8 k-points): from 1.8 min (7 steps) to 3.1 min (11 steps) on 16 vCPUs (AMD EPYC), summing to 9.2 min.", "r²SCAN single point, 8 runs: from 19 s (28 atoms, 72 k-points) to 3.5 min (84 atoms, 8 k-points, spin-polarised) on 16 vCPUs, summing to 16 min.", "r²SCAN single point (28 atoms, 24 k-points): 39 s on 4 vCPUs (AMD EPYC).", "Together these used 7.3 vCPU-hours.", "Its runs, timed or not, include those on the perfect crystal."]}}